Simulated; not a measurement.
{"formula": "SnGeO3", "space_group": "P2_1/c", "property": "spin–orbit splittings at the band edges", "method": {"name": "r²SCAN with spin–orbit coupling", "program": "dft", "known_error": "In our tests on 11 semiconductors with no atom heavier than tellurium, r²SCAN's split-off energies were typically 5% under the measured ones (in Carrier and Wei, arXiv:cond-mat/0403409), while its gaps are usually too narrow, and its spin splittings have had only one test against measurement (Sakano et al., arXiv:1205.3005)."}, "notes": ["The bands, and so the gap, were made self-consistent with spin–orbit coupling, with no atom moved.", "The crystal has an inversion, which with time reversal keeps every level twofold, so no band's spins are split.", "Coordinates of k are in the reciprocal axes of the conventional cell.", "The remaining notes are on the crystal's structure and ground state.", "The gap in r²SCAN+rVV10 is typically 20 to 30% too narrow, by our tests."], "caution": "The crystal's structure or ground state is in some doubt; see the notes after the results.", "values": {"r²SCAN_gap_without_the_coupling_eV": 2.26, "r²SCAN_gap_with_the_coupling_eV": 2.25, "valence_top_at": "Γ", "conduction_bottom_at": "zone-boundary point k = (0.5, 0, 0)", "valence_spin_splitting_meV": 0, "valence_spin_splitting_coefficient_α_eV_Å": 0, "conduction_spin_splitting_meV": 0, "conduction_spin_splitting_coefficient_α_eV_Å": 0}, "structure": {"cell": {"a": 6.874, "b": 9.084, "c": 5.8, "beta": 104.42}, "sites": [["Sn", "4e", 0.1307, 0.0793, 0.2857], ["Ge", "4e", 0.2852, 0.7367, 0.5172], ["O", "4e", 0.1024, 0.6236, 0.9642], ["O", "4e", 0.1573, 0.5687, 0.4745], ["O", "4e", 0.435, 0.7427, 0.8121]], "relaxed_in": "r²SCAN+rVV10", "starting_structure": "a calculated one from the Alexandria database"}, "ground_state": {"method": "r²SCAN+rVV10", "program": "dft", "energy_above_hull_meV_per_atom": 128, "magnetic_order": "none"}, "notes_on_the_results": {"notes": ["Without the coupling, neither edge is a threefold level that lies clear of the other bands, so no split-off energy is given.", "The remaining notes are on the crystal's structure and ground state.", "Another structure of this formula, one from OQMD in space group R-3, lies 106 meV per atom below the crystal."]}, "run_times": {"this_property": ["r²SCAN single point (20 atoms, 36 k-points): 16 s on 4 vCPUs (AMD EPYC).", "r²SCAN single point (20 atoms, 120 k-points): 8 s on 16 vCPUs (AMD EPYC).", "r²SCAN single point with band energies (20 atoms, 36 k-points, bands at 77 k-points): 13 s on 16 vCPUs (AMD EPYC).", "r²SCAN single point with band energies (20 atoms, 36 k-points, bands at 10 k-points): 17 s on 4 vCPUs (AMD EPYC).", "r²SCAN+SOC single point with band energies (20 atoms, 36 k-points, with a search for the band edges over many further k-points): 21 s on 16 vCPUs (AMD EPYC).", "Together these used 13 vCPU-minutes."]}}